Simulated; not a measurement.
{"subject": "Segregation of In to the coincidence interface of Mo(110) with Al-terminated α-Al2O3(0001)", "series": ["Guests at the coincidence interface of Mo(110) with Al-terminated α-Al2O3(0001), in which the guest changes", "In at the interfaces of Mo (bcc), in which the other material or the faces that meet changes"], "method": "Plane-wave PAW r²SCAN, at a cutoff of 540 eV, with no spin–orbit coupling, zero-point energy or entropy. The periodic cell has 150 sites and one guest for every 0.77 nm² of the interface, 8.2 Å from its images. Its size is fixed, and its second interface, whose atoms are held, is 13.8 Å away across the Mo. The learned potential PET-MAD proposed forms at the interface from 34 starts. r²SCAN relaxed 7 of those forms, mostly the likeliest to be lowest. The perfect crystal, in a cell of 128 sites, was searched likewise. The starts had the guest both on sites and in holes, and an atom that it replaces goes to the perfect crystal. A guest beside a vacancy wasn't tried, and a large one may lie lower there. Nor was it tried on the sites of the Al2O3 or inside that, where it may lie lower. Relaxations ran to 0.015 eV/Å, looser than the program's default, on 5 k-points with a Gaussian smearing of 0.25 eV. Each energy is a single point on 31 k-points, at a smearing of 0.15 eV, with a search for lower electronic states, extrapolated to no smearing. In those the program solves a few k-points and interpolates to the rest, which isn't its default, and the search's trials take a coarser mesh. The other cells' meshes are about as dense. The other methods are such single points on r²SCAN's lowest structures, scaled to their own volume of Mo: PBEsol (510 eV, lengths × 0.9932) and RPBE (510 eV, lengths × 1.008). Neighbours are an element's atoms up to 1.25 times as far as its nearest. A segregation energy is a form's energy less that of the guest's lowest form in the perfect crystal, so a negative one means that the interface binds it. Whether the guest would dissolve or precipitate isn't tested.", "known_errors": "In our tests on 6 cases at interfaces, twice the area moved the lowest segregation energy by 0.04 eV on average (8% of the mean size, and at most 0.11 eV), and the change in the work of separation by 0.07 eV on average (8% of the mean size, and at most 0.18 eV). Harder searches on other potentials found a form over 0.05 eV lower, in the bulk or at the interface, in none of 20 random cases, and on the faces in 4 of 20. None of those tests had a compound wire or SiO2. ", "lab_check": "Too few measurements could be compared to pass or fail our segregation energies at interfaces. Against the only one, a loosely measured enthalpy at Al's interface with Al₂O₃, r²SCAN bound the guest too weakly, by 57% of the measured size.", "clean_interface": {"method": "r²SCAN", "surface_cells_of_wire_and_partner": [11, 4], "angle_between_their_shortest_lattice_vectors_deg": 7.1, "wire_strain_percent": 0, "partner_principal_strains_percent": [2.4, -3.9], "wire_thickness_A": 13.8, "partner_thickness_A": 10.2, "wire_atoms_in_a_full_layer": 11, "wire_atoms_added_at_the_interface": 4, "wires_outer_layers": [{"atoms": 4, "spacing_from_the_partners_first_layer_A": 0.72}, {"atoms": 11, "spacing_from_the_partners_first_layer_A": 2.68}], "pairs_across_the_interface": {"Mo-Al": {"shortest_A": 2.71, "within_3.3_A": {"pairs_per_nm2": 31.1, "mean_A": 3.03}}, "Mo-O": {"shortest_A": 1.98, "within_2.64_A": {"pairs_per_nm2": 14.2, "mean_A": 2.2}}}, "work_of_separation_J_m2": 2.13, "parted_face": "The faces keep the interface's own arrangement or number of atoms, so they aren't both perfect.", "work_of_adhesion_against_a_perfect_face_J_m2": 1.45, "work_of_parting_one_layer_within_the_wire_J_m2": 5.92, "found_by": "learned potentials' searches over translations and the number of the wire's atoms, with the lowest forms relaxed in r²SCAN. The orientation and termination were chosen, and the interface was kept sharp.", "works_between_the_materials": "They're of this form in a slab with the oxide's far face bare, since a second interface raises them."}, "in_the_perfect_crystal": [{"form": "in place of Mo", "r²SCAN": {"site_without_the_guest": {"neighbours": "14 Mo at a mean 2.91 Å", "Voronoi_volume_A3": 15.6}, "guest_to_neighbours_A": {"Mo": [2.8, 2.8, 2.81, 2.81, 2.81, 2.81, 2.81, 2.81, 3.13, 3.13, 3.13, 3.13, 3.13, 3.13]}, "guest_Voronoi_volume_A3": 16.5, "largest_move_of_the_host_A": 0.08, "guest_Bader_charge_e": -0.07}}], "at_the_interface": [{"form": "in place of Mo, 1.6 Å from the plane", "such_places_per_nm2": 1.3, "r²SCAN": {"site_without_the_guest": {"neighbours": "11 Mo at a mean 2.89 Å and 1 Al at a mean 3.07 Å", "Voronoi_volume_A3": 17.7}, "guest_to_neighbours_A": {"Mo": [2.81, 2.82, 2.83, 2.88, 2.94, 2.96, 3.02, 3.07, 3.09, 3.33, 3.35], "Al": [2.96], "O": [3.47, 3.74, 3.8]}, "guest_Voronoi_volume_A3": 19.6, "largest_move_of_the_host_A": 0.18, "guest_Bader_charge_e": -0.17, "segregation_energy_eV": -1.2}}, {"form": "in place of Mo, 1.6 Å from the plane", "such_places_per_nm2": 1.3, "r²SCAN": {"site_without_the_guest": {"neighbours": "10 Mo at a mean 2.88 Å, 2 Al at a mean 3.09 Å and 1 O at a mean 3.49 Å", "Voronoi_volume_A3": 17.3}, "guest_to_neighbours_A": {"Mo": [2.81, 2.81, 2.84, 2.84, 2.89, 2.91, 3.03, 3.14, 3.23, 3.27], "Al": [2.92, 3.15], "O": [3.26]}, "guest_Voronoi_volume_A3": 18.9, "largest_move_of_the_host_A": 0.14, "guest_Bader_charge_e": -0.32, "segregation_energy_eV": -1.09}}, {"form": "in place of Mo, 1.6 Å from the plane (the roomiest site)", "such_places_per_nm2": 1.3, "r²SCAN": {"site_without_the_guest": {"neighbours": "11 Mo at a mean 2.89 Å, 1 Al at a mean 3.18 Å and 4 O at a mean 4.09 Å", "Voronoi_volume_A3": 17.9}, "guest_off_that_site_A": 0.38, "guest_to_neighbours_A": {"Mo": [2.78, 2.83, 2.84, 2.85, 2.86, 2.97, 2.98, 3.15, 3.3, 3.37, 3.47], "Al": [3.06, 3.82], "O": [3.42, 3.68, 4.0, 4.07]}, "guest_Voronoi_volume_A3": 19.9, "largest_move_of_the_host_A": 0.23, "guest_Bader_charge_e": -0.15, "segregation_energy_eV": -0.96}}, {"form": "in place of Mo, 1.6 Å from the plane", "such_places_per_nm2": 1.3, "r²SCAN": {"site_without_the_guest": {"neighbours": "11 Mo at a mean 2.89 Å and 1 Al at a mean 2.91 Å", "Voronoi_volume_A3": 17.1}, "guest_to_neighbours_A": {"Mo": [2.8, 2.82, 2.83, 2.84, 2.93, 2.93, 2.98, 3.11, 3.13, 3.32, 3.35], "Al": [2.83], "O": [3.59, 3.71, 3.98, 4.32]}, "guest_Voronoi_volume_A3": 19.1, "largest_move_of_the_host_A": 0.19, "guest_Bader_charge_e": -0.45, "segregation_energy_eV": -0.94}}, {"form": "in place of Mo, 0.4 Å from the plane, towards the Al2O3", "such_places_per_nm2": 1.3, "r²SCAN": {"site_without_the_guest": {"neighbours": "3 O at a mean 2.23 Å, 5 Mo at a mean 2.74 Å and 4 Al at a mean 3.03 Å", "Voronoi_volume_A3": 13.7}, "guest_off_that_site_A": 0.38, "guest_to_neighbours_A": {"O": [2.1, 2.12], "Mo": [2.73, 2.74, 2.92, 3.05, 3.15]}, "guest_Voronoi_volume_A3": 15.3, "largest_move_of_the_host_A": 0.27, "guest_Bader_charge_e": 0.77, "segregation_energy_eV": -0.73}}, {"form": "in place of Mo, 1.5 Å from the plane", "such_places_per_nm2": 1.3, "r²SCAN": {"site_without_the_guest": {"neighbours": "11 Mo at a mean 2.89 Å, 2 Al at a mean 3.37 Å and 3 O at a mean 3.95 Å", "Voronoi_volume_A3": 17.3}, "guest_to_neighbours_A": {"Mo": [2.76, 2.81, 2.85, 2.86, 2.88, 2.92, 2.96, 3.05, 3.27, 3.33, 3.35], "Al": [3.07, 3.39], "O": [3.29, 3.92, 4.0]}, "guest_Voronoi_volume_A3": 19.0, "largest_move_of_the_host_A": 0.27, "guest_Bader_charge_e": -0.18, "segregation_energy_eV": -0.67}}, {"form": "in place of Mo, 0.3 Å from the plane, towards the Al2O3 (the tightest site)", "such_places_per_nm2": 1.3, "r²SCAN": {"site_without_the_guest": {"neighbours": "3 O at a mean 2.22 Å, 6 Mo at a mean 2.71 Å and 4 Al at a mean 2.88 Å", "Voronoi_volume_A3": 12.4}, "guest_to_neighbours_A": {"O": [2.2, 2.23, 2.63], "Mo": [2.64, 2.65, 2.79, 2.8, 2.94, 2.99], "Al": [2.72, 2.79, 2.92, 3.23]}, "guest_Voronoi_volume_A3": 14.0, "largest_move_of_the_host_A": 0.24, "guest_Bader_charge_e": 0.37, "segregation_energy_eV": 0.36}}], "lowest_form": {"segregation_energy_eV": {"r²SCAN": -1.2, "PBEsol": -1.09, "RPBE": -1.1}, "agreement": "The methods agree on the sign. In r²SCAN, PBEsol and RPBE the interface binds the guest. They span 0.11 eV, or 9% of the largest."}, "cohesion": {"method": "The cell is parted between its two materials by 13 Å of vacuum, with a dipole correction, and relaxed. The change in the work of separation is the guest's energy on the faces less that in its lowest form at the interface (Rice and Wang's measure), so a positive one strengthens it and a negative one embrittles it. This is ideal brittle parting, with no plasticity, and it matters only as far as the guest gathers there. r²SCAN relaxed 4 of the potential's forms on the faces. The two materials stay joined at the cell's second interface.", "lab_check": "This sort missed its lab check, of the sign of a guest's effect on adhesion. With the guest in the lowest form that counted on either face, r²SCAN (in some cases r²SCAN+rVV10) had the right sign in 12 of 13 cases where it lowers a measured adhesion, and in 6 of 11 where it raises one (3 of 11 before we found values on oxides' faces unsound, and stopped counting them). With the guest kept on the wire's face those were 9 of 13 and 9 of 11. Most of the measurements are loose, and a bare face can be far more reactive than a real one.", "with_the_guest_on_the_face_of_the_wire": {"form": "in place of Mo, 0.3 Å beyond the outermost plane of the face of Mo, which is only of adatoms", "r²SCAN": {"site_without_the_guest": {"neighbours": "4 Mo at a mean 2.57 Å"}, "guest_off_that_site_A": 0.4, "guest_to_neighbours_A": {"Mo": [2.84, 2.85, 2.87, 3.08, 3.21]}, "largest_move_of_the_host_A": 0.18, "guest_Bader_charge_e": -0.08, "change_in_work_function_eV": 0.31, "segregation_energy_eV": -2.78}, "change_in_work_of_separation_eV_per_guest": {"r²SCAN": -1.59, "PBEsol": -1.73, "RPBE": -1.67}, "at_this_coverage": {"r²SCAN": {"J_m2": -0.33, "percent_of_the_clean_work": -15.5}}, "agreement": "The methods agree on the sign. In r²SCAN, PBEsol and RPBE it lowers the work of this parting, which may not be the easiest. They span 0.14 eV, or 8% of the largest."}, "with_the_guest_on_the_face_of_the_other_material": "No value is given. In this cell a guest there can trade electrons with the wire, through the second interface, which it couldn't once they were parted. "}, "structure": {"about": "The lowest form at the interface, relaxed in r²SCAN, in Å, from the guest outwards. The interface is normal to z.", "cell": [[6.367, 5.145, 0.0], [-5.457, 7.718, 0.0], [0.177, 0.092, 24.071]], "atoms": "In 0.00 0.00 0.00; Mo 1.04 -2.60 -0.24; Mo -2.80 -0.03 -0.28; Mo -0.94 2.66 -0.26; Mo 2.86 0.10 -0.32; Mo -0.88 -1.26 -2.51; Mo 2.15 -1.09 1.73; Al 0.29 1.48 2.55; Mo 0.92 1.31 -2.56; Mo -1.76 -2.50 -0.28; Mo 1.75 2.52 -0.37; Mo 1.82 -1.25 -2.50; Mo -1.77 1.30 -2.53; O 1.29 0.17 3.21; O -0.75 -1.46 3.36; O -1.22 1.30 3.36; Al -1.28 -2.95 2.56; Mo 0.09 4.05 1.64; Mo -3.66 -1.73 1.66; Mo -3.60 2.58 -0.35; O 1.56 -2.63 3.23; Mo 3.69 -2.54 -0.34; Al -1.73 -0.20 4.20; Mo -3.59 -1.25 -2.52; O 1.02 3.04 3.27; Mo 0.04 -3.81 -2.56; Mo 0.02 3.89 -2.55; Mo 3.67 1.33 -2.54; O -3.34 -0.42 3.32; Mo 0.03 0.02 -4.76; Al 0.67 -1.33 4.54; Al -4.11 0.97 2.42; O 3.70 -0.69 3.33; Al 2.62 -3.73 2.14; Al 2.77 0.56 4.23; Mo 4.66 -1.21 1.65; Mo -0.84 -5.05 -0.34; O 3.38 2.11 3.26; O -1.38 3.93 3.22; Mo 1.00 5.21 -0.36; O -3.50 2.52 3.15; Mo 2.75 -3.82 -2.53; Mo -4.52 1.35 -2.53; Mo 4.58 -1.25 -2.54; Mo -2.70 0.04 -4.74; Mo 0.93 -2.54 -4.74; O -0.32 -0.02 5.48; Mo -0.89 2.60 -4.76; Mo 2.77 0.03 -4.76; O -0.58 -4.41 3.28; Al -2.03 2.50 4.54; Mo -1.80 -2.53 -4.75; Mo 1.84 2.60 -4.76; Al 0.92 -4.06 4.24; O 2.21 -0.92 5.45; O 1.92 1.68 5.40; O -2.62 0.98 5.42; Al 0.00 4.34 4.35; O -2.32 -1.57 5.49; Al 2.51 3.25 4.62; O 0.14 -2.89 5.47; O -0.50 2.94 5.47; Mo -3.60 2.61 -4.75; Mo 3.66 -2.53 -4.75; Al 0.35 1.52 6.33; O 0.58 5.80 3.19; Al 5.17 -0.59 4.57; O 4.18 0.67 5.49; Mo -0.87 -5.10 -4.76; Al -1.71 -0.23 6.83; Mo 0.94 5.18 -4.75; O 2.40 -3.90 5.44; Mo -0.88 -1.25 -6.98; Mo 0.95 1.32 -6.97; Al -1.47 -2.97 6.36; O 1.45 4.51 5.47; Mo -1.79 1.32 -6.98; Mo 1.85 -1.25 -6.98; Al 3.06 -2.33 6.32; Al 2.83 0.41 6.86; O 4.65 -2.17 5.43; Al -4.19 0.89 6.33; O 0.40 -5.47 5.41; O 1.23 0.30 7.65; O -1.04 1.32 7.60; O -0.87 -1.64 7.64; Mo 0.03 -3.82 -6.97; Mo -3.61 -1.25 -6.98; Mo 3.66 1.32 -6.98; Mo 0.03 3.89 -6.98; Al 1.01 -4.07 6.85; Al 0.12 4.28 6.90; O 0.98 2.86 7.62; O 1.69 -2.54 7.65; O -3.33 -0.32 7.63; Mo 2.75 -3.82 -6.97; Mo -4.52 1.32 -6.98; Mo 4.57 -1.26 -6.99; O 3.68 -0.98 7.67; O 3.49 1.95 7.65; O -3.59 2.26 7.63; O -0.60 -4.21 7.66; Al 0.65 -1.31 8.69; O -1.51 4.19 7.65; Al 0.36 1.44 8.91; Mo 0.05 0.04 -9.23; Al -2.05 2.58 8.66; Mo -0.91 2.58 -9.16; Al -1.45 -3.04 8.95; Al 2.47 3.20 8.67; Mo 0.96 -2.53 -9.19; O 0.78 5.84 7.62; Mo -2.72 0.03 -9.24; Mo 2.77 0.03 -9.25; Mo -1.80 -2.52 -9.19; O -0.20 -0.07 9.73; Mo 1.87 2.59 -9.21; Al 3.12 -2.37 8.95; Al -4.16 0.82 8.90; O -0.57 2.74 9.71; Al 5.22 -0.63 8.69; O 1.85 1.77 9.83; O 2.12 -1.17 9.88; O 0.08 -2.76 9.82; O -2.64 1.17 9.79; Mo 3.64 -2.53 -9.23; Mo -3.61 2.62 -9.23; O -2.43 -1.78 9.80; Al -1.80 -0.24 10.36; Mo -0.89 -5.13 -9.20; Mo 0.95 5.21 -9.19; Al 2.75 0.39 10.38; O 4.37 0.62 9.82; O 1.66 4.46 9.74; O 2.63 -3.87 9.86; O 4.64 -2.03 9.84; Al 0.04 4.25 10.36; Al 0.99 -4.14 10.36; O 0.35 -5.65 9.79; Mo -0.87 -1.23 -11.30; Mo 0.96 1.36 -11.40; Mo -1.79 1.34 -11.35; Mo 1.83 -1.26 -11.43; Mo 0.02 3.87 -11.14; Mo 0.02 -3.78 -11.22; Mo 3.73 1.31 -11.33; Mo -3.65 -1.26 -11.42; Mo -4.57 1.33 -11.41; Mo -2.72 3.86 -11.46; Mo 4.58 -1.33 -11.46"}, "run_times": ["relaxations with the learned potential PET-MAD, which propose the guest's sites, 3 runs (128 to 150 atoms): 96 to 314 s each on 16 vCPUs (AMD EPYC, Intel Xeon).", "r²SCAN relaxation, 13 runs (128 to 150 atoms): 162 to 767 s each on 8 vCPUs (AMD EPYC, Intel Xeon).", "r²SCAN single point, with a search for lower electronic states, in the DFT code, 2 runs (128 to 150 atoms): 38 to 55 s each on one H200.", "r²SCAN single point, with a search for lower electronic states, in the DFT code, 9 runs (128 to 150 atoms): 622 to 2,252 s each on 16 vCPUs (AMD EPYC, Intel Xeon).", "PBEsol stresses of the perfect crystal, for its lattice, in the DFT code (1 atoms): 5 s on 16 vCPUs (AMD EPYC).", "PBEsol single point, with a search for lower electronic states, in the DFT code, 4 runs (128 to 150 atoms): 28 to 35 s each on one H100.", "PBEsol single point, with a search for lower electronic states, in the DFT code, 3 runs (128 to 150 atoms): 30 to 36 s each on one H200.", "RPBE stresses of the perfect crystal, for its lattice, in the DFT code (1 atoms): 4 s on 16 vCPUs (AMD EPYC).", "RPBE single point, with a search for lower electronic states, in the DFT code, 4 runs (128 to 150 atoms): 19 to 35 s each on one H100.", "RPBE single point, with a search for lower electronic states, in the DFT code, 3 runs (128 to 150 atoms): 22 to 30 s each on one H200.", "r²SCAN relaxation (150 atoms): 20 s on one H200.", "r²SCAN relaxation, 5 runs (150 to 151 atoms): 16 to 25 s each on one H100.", "r²SCAN single point, with a search for lower electronic states, in the DFT code, 3 runs (150 to 151 atoms): 65 to 74 s each on one H100."]}